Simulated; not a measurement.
{"material": "amorphous Al₄₃Ti₃₆Hf₂₁ oxide", "nominal_atomic_percent": {"Al": 15.44, "Hf": 7.54, "O": 64.09, "Ti": 12.93}, "how_its_cells_were_made": "The learned potential PET-MAD-S 1.6 cooled 6 melts of about 101 atoms (starting temperature 3200 to 4400 K) at 71 to 210 K/ps, with its pressure corrected to DFT's, to 45% of their starting temperature, and then to 300 K in a few ps. VASP, in r²SCAN+rVV10 without spin, then relaxed each glass's atoms and volume at 0 K. Springs kept the hot anions from pairing. So fast a quench leaves more disorder than a real glass has, and the composition may really crystallise or unmix.", "cell": "Number 2 of 6. One cell's values scatter about the glass's.", "atoms_in_the_cell": {"Al": 16, "Hf": 7, "O": 64, "Ti": 13}, "structure": {"method": "A learned potential's quench, last relaxed in r²SCAN+rVV10 by our DFT code.", "cubic_cell_side_angstrom": 10.472, "positions_angstrom": {"Al": [[3.26, 1.38, 6.17], [6.94, 10.09, 4.32], [5.38, 6.58, 7.12], [0.46, 5.83, 1.37], [4.11, 3.02, 0.65], [1.42, 3.49, 9.98], [5.5, 3.56, 7.99], [6.58, 5.18, 2.86], [6.67, 9.26, 7.43], [6.39, 1.71, 6.0], [8.81, 0.76, 0.6], [5.32, 7.99, 9.86], [8.14, 4.26, 5.61], [10.37, 2.0, 8.51], [8.99, 6.27, 3.2], [2.25, 9.49, 3.92]], "Hf": [[2.31, 10.42, 9.39], [6.65, 2.12, 2.62], [4.36, 10.25, 1.79], [0.01, 6.78, 6.38], [0.39, 8.84, 0.98], [7.98, 6.15, 8.44], [2.57, 6.73, 9.21]], "O": [[2.0, 5.72, 2.36], [3.05, 10.39, 5.25], [4.36, 4.67, 1.1], [8.52, 2.01, 1.81], [0.26, 9.8, 9.52], [1.81, 8.26, 5.39], [9.32, 2.94, 5.61], [6.88, 7.53, 7.24], [7.25, 4.07, 1.59], [9.72, 7.15, 1.66], [10.2, 5.0, 2.86], [0.91, 4.97, 5.53], [1.84, 2.46, 6.22], [6.59, 3.56, 6.16], [1.74, 6.17, 7.4], [2.23, 8.62, 8.29], [3.29, 0.37, 7.62], [3.9, 7.26, 0.37], [5.05, 5.86, 5.53], [0.46, 0.26, 4.59], [3.88, 3.95, 7.09], [7.27, 1.51, 4.44], [2.33, 2.81, 1.0], [4.49, 8.15, 6.24], [6.5, 10.33, 6.05], [9.68, 7.42, 8.26], [8.52, 9.59, 3.67], [10.28, 0.85, 7.22], [3.74, 8.64, 3.25], [0.12, 4.27, 0.48], [0.17, 0.62, 1.36], [8.32, 4.59, 9.62], [8.89, 5.49, 6.7], [4.81, 1.89, 1.77], [5.76, 3.73, 3.58], [6.19, 5.2, 8.05], [7.44, 6.71, 2.3], [0.5, 3.66, 8.21], [6.95, 0.91, 0.15], [8.1, 9.86, 8.29], [6.21, 1.82, 7.81], [4.09, 0.47, 10.32], [7.87, 5.18, 4.14], [2.54, 4.67, 9.28], [5.08, 6.24, 3.03], [5.79, 8.83, 0.99], [2.34, 9.44, 0.68], [9.91, 8.84, 6.24], [1.44, 1.77, 9.38], [7.05, 7.28, 10.0], [8.77, 9.44, 0.81], [9.22, 2.04, 9.84], [0.87, 8.85, 2.96], [4.68, 2.08, 5.48], [0.89, 2.68, 3.63], [5.97, 0.11, 2.92], [9.8, 7.14, 4.49], [3.13, 4.22, 4.23], [6.37, 8.34, 4.32], [4.91, 2.84, 9.56], [5.56, 9.49, 8.81], [4.47, 7.03, 8.56], [2.65, 0.5, 2.8], [1.16, 6.99, 0.14]], "Ti": [[1.99, 4.28, 7.23], [1.4, 1.63, 2.19], [3.74, 6.12, 1.79], [10.02, 9.07, 4.35], [9.73, 9.39, 8.01], [2.96, 9.04, 6.6], [1.31, 4.5, 3.83], [4.7, 4.02, 5.08], [5.7, 0.94, 9.4], [8.75, 3.6, 0.55], [0.19, 1.79, 5.54], [7.49, 8.1, 1.12], [4.87, 7.59, 4.39]]}}, "density": {"method": "The volume that VASP's r²SCAN+rVV10 gave after the learned potential's quench.", "known_error": "It was 4% from the measured density (root mean square) in 45 oxide glasses and dense films.", "g_per_cm3": 4.81}, "thermal_conductivity": {"method": "Calculated by the harmonic theory of Allen and Feldman, in r²SCAN+rVV10 without spin, by our plane-wave PAW DFT code. That relaxed the cell's atoms again at its volume, to 0.003 eV/Å, and found its force constants by perturbation theory, at 500 eV and Γ. They were interpolated to 4×4×4 wavevectors, with the long-ranged forces of the Born charges. A mode's diffusivity sums its couplings to the others by the heat flux, and we gave that sum's delta function a Gaussian's standard deviation of 1.3 meV, which is four spacings of the lower half of the modes. The modes have Bose–Einstein statistics, and the structure is frozen at every temperature. Anharmonicity, the long free paths of sound waves, any electrons' heat and a film's interfaces are left out.", "known_error": "It usually reads low, and it failed its check on films. For about 55 bulk oxide glasses at room temperature, it gave a median 0.8 of the measured value, and 0.65 to 1.1 for eight in ten. About a quarter of those were measured as diffusivities, which we multiplied by our own heat capacities. For 19 oxide and nitride films the median was 0.8 too, but that range was 0.5 to 1.6, and it predicted the changes between one laboratory's films no better than assuming none. In–Zn and In–Ga–Zn oxides read 0.45 to 0.75, and no oxide of Hf or Zr could be checked. Other temperatures are nearly unchecked, and the cold values can be much lower still, as Si₃N₄'s was at 100 K.", "at_300_k_w_per_m_k": 1.07, "along_x_y_and_z_at_300_k_w_per_m_k": [1.03, 1.11, 1.06], "by_temperature_w_per_m_k": {"100 K": 0.439, "150 K": 0.666, "200 K": 0.84, "250 K": 0.97, "300 K": 1.07, "400 K": 1.19, "500 K": 1.26, "600 K": 1.31}}, "dielectric_response": {"method": "Perturbation theory in r²SCAN+rVV10 by our DFT code, on a shifted 2×2×2 mesh, with the ions' part from the harmonic modes at Γ. One soft mode can dominate that part in a cell.", "known_error": "These weren't themselves checked against measurements. In 356 oxide cells both constants were a median 2% above those of a method in VASP, whose static constant erred by about 25% against measured oxides. That one was 1.6 to 1.8 times too high for five of nine films with much La or Zr, and only 0.4 to 0.6 of the four highest measured constants, those of Nb₂O₅, SrTa₂O₆, LaLuO₃ and a bismuth borate.", "electronic_dielectric_constant": 3.97, "static_dielectric_constant": 14.2, "mean_born_charges_e": {"Al": 3.11, "Hf": 5.03, "O": -2.23, "Ti": 4.44}}, "notes_on_the_results": {"remarks": ["1 of the 6 melts showed Bragg peaks at first, and ended amorphous only when cooled again, faster."]}, "run_times": ["r²SCAN+rVV10 relaxation, perturbation theory with a field and Allen–Feldman sums in our DFT code (100 atoms): 506 s on 16 vCPUs (AMD EPYC)."]}